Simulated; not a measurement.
{"formula": "YP5O14", "space_group": "C2/c", "property": "point defect", "of": {"defect": "Y vacancy", "site": ["Y", "4e", 0, 0.4684, 0.25]}, "method": {"name": "r²SCAN supercell at one k-point, searched from several starting structures in PBEsol, corrected for its size, and set against HSE06's band edges", "program": "VASP 6.6.1, with our DFT code for the band edges and the permittivity, and pydefect 0.10.1 for the correction", "known_error": "This sort of defect wasn't checked systematically, but donors' levels deeper than 0.1 eV were 0.4 eV from measured ones on average, and anion vacancies' 0.6 eV, and localised holes were up to 0.8 eV too deep; formation energies were 0.5 eV off for Schottky and Frenkel pairs, nearly all in halides, and a like calculation of neutral oxygen vacancies was 0.8 eV off."}, "notes": ["The remaining notes are on the crystal's structure and ground state.", "The gap in r²SCAN is typically 20 to 30% too narrow, by our tests."], "caution": "Some of these results are doubtful; see the notes after them.", "structure": {"cell": {"a": 12.919, "b": 12.791, "c": 12.467, "beta": 91.43}, "sites": [["Y", "4e", 0, 0.0201, 0.25], ["Y", "4e", 0, 0.4684, 0.25], ["P", "8f", 0.0239, 0.3486, 0.5336], ["P", "8f", 0.146, 0.034, 0.9996], ["P", "8f", 0.1488, 0.1683, 0.6029], ["P", "8f", 0.1779, 0.2483, 0.2605], ["P", "8f", 0.1823, 0.3632, 0.8906], ["O", "8f", 0.0239, 0.3983, 0.4273], ["O", "8f", 0.0602, 0.4028, 0.6327], ["O", "8f", 0.0769, 0.0655, 0.087], ["O", "8f", 0.0855, 0.2393, 0.5223], ["O", "8f", 0.0899, 0.1287, 0.693], ["O", "8f", 0.0918, 0.3019, 0.9437], ["O", "8f", 0.113, 0.038, 0.8863], ["O", "8f", 0.1161, 0.1549, 0.2844], ["O", "8f", 0.1291, 0.3491, 0.2322], ["O", "8f", 0.1527, 0.4516, 0.8219], ["O", "8f", 0.1935, 0.0822, 0.5273], ["O", "8f", 0.2419, 0.2731, 0.8348], ["O", "8f", 0.2441, 0.2375, 0.636], ["O", "8f", 0.2496, 0.3966, 0.9916]], "relaxed_in": "r²SCAN", "starting_structure": "a calculated one from the Materials Project"}, "values": {"host_band_gap_eV": 7.5, "stable_charges": [2, 1, 0, -2, -3], "transition_levels": [{"charges": "+2/+1", "above_valence_band_eV": 0.94, "below_conduction_band_eV": 6.55}, {"charges": "+1/0", "above_valence_band_eV": 1.33, "below_conduction_band_eV": 6.16}, {"charges": "0/-2", "above_valence_band_eV": null, "below_conduction_band_eV": null}, {"charges": "-2/-3", "above_valence_band_eV": 4.26, "below_conduction_band_eV": 3.24, "kind": "hole localised at the defect"}], "formation_energy_with_fermi_level_at_valence_band_top_eV": {"+2": 4.29, "+1": 5.23, "0": 6.57, "-1": 8.71, "-2": 10.05, "-3": 14.3}, "formation_energy_with_fermi_level_in_mid_gap_eV": 2.55, "growth_for_these_energies": {"favours_the_defect": "most", "chemical_potentials_from_elements_at_0_K_eV": {"Y": -12.09}, "in_equilibrium_with": ["O₂ gas at 1000 K and 1 bar", "solid P₂O₅ from the Materials Project"]}, "opposite_growth": {"chemical_potentials_from_elements_at_0_K_eV": {"Y": -8.07}, "in_equilibrium_with": ["elemental P", "solid YP₃O₉ from the Materials Project"], "adds_to_formation_energy_eV": 4.01}, "unpaired_electrons": {"+2": 1, "+1": 0, "0": 1, "-2": 1, "-3": 0}, "capture_of_a_carrier": {"charge_before": -2, "captures": "electron", "zero_phonon_line_eV": 3.24, "relaxation_energy_eV": 1.49, "mean_phonon_energy_meV": 99, "huang_rhys_factor": 15.1, "classical_barrier_to_nonradiative_capture_eV": 0.51, "emission_peak_if_radiative_eV": 1.75, "emission_width_at_300_K_eV": 0.92}}, "ground_state": {"method": "r²SCAN", "program": "our DFT code", "energy_above_hull_meV_per_atom": 0, "magnetic_order": "none"}, "notes_on_the_results": {"notes": ["Charges from +3 to −3 were calculated, in a supercell of 80 atoms whose images lie 9.1 Å apart. There, at one mean-value k-point, away from Γ, VASP relaxed 59 defect structures with PBEsol, and then, with r²SCAN, the best at each charge that the defect held. A relaxation stops, often at its first step in the second functional, once it is predicted to gain under 4 meV more in the first or 8 meV in the second, and that gain is counted. One that runs out of steps may have up to 50 meV left. The size correction (after Kumagai and Oba) uses a static permittivity of 5.6 to 6.1 by axis. Of two sites it is on the one that is lowest at a charge of −3, by 0.36 eV in PBEsol. Its other charges were started only there, and on another site its levels may differ.", "Aligned by the mean electrostatic potential, HSE06's valence-band top lies 0.85 eV below r²SCAN's, and its conduction-band bottom 0.41 eV above r²SCAN's, whose gap is 6.24 eV with the supercell's settings. Unless it is said below, a deep level stays put while those edges move, so its depth changes by that edge's shift.", "The level (0/−2) isn't settled, since if the localised hole comes out too deep, it comes out too near the valence band. The crossing (0/−3) doesn't depend on that, and lies 2.58 eV above the valence-band top. At the level (−2/−3) the hole is localised on a single O (one with 1 P neighbour). Its energy is taken from the orbital that it empties, in the distorted cell with that orbital filled, since r²SCAN would spread it out, and moves with the valence-band top from r²SCAN to HSE06.", "At a charge of −3, its 8 nearest O (at first 2.28 to 2.40 Å away) move by 0.2 to 0.5 Å outwards. At a charge of 0, with one unpaired electron and 77% of the atoms' spin on one O, one O atom nearby moves 2.0 Å, and then has 1 O at 1.39 Å, while 2 other O atoms move 1.0 to 1.3 Å towards the site. At a charge of +1, one O atom nearby moves 2.5 Å, and then has 2 O at 1.44 to 1.49 Å, while one other O atom moves 1.3 Å towards the site. At a charge of +2, with one unpaired electron and 77% of the atoms' spin on two O, one O atom nearby moves 2.4 Å, and then has 2 O at 1.44 to 1.49 Å. At a charge of −2 the defect has the localised hole. 76% of its orbital is on one O, with 18% on another O nearby. The first O's bond to P, of 1.44 Å, lengthens by 0.09 Å.", "At a charge of −2 the defect can capture an electron from the conduction-band bottom, which frees 3.24 eV. The atoms then move, by 2.6 amu^½ Å in mass-weighted distance, and give 1.49 eV to phonons, so the emission peaks at 1.75 eV. Of that relaxation, 0.32 eV is the correction for the cell's size, mostly for the ions' polarisation beyond it. The motion and its forces are only those within the cell. By the forces that set off that motion, the phonons' mean energy is 99 meV, and so the Huang–Rhys factor is 15. That makes the band 0.90 eV wide at half its height in the cold, and 0.92 eV at 300 K. The two states' parabolas cross 0.51 eV up, which is the classical barrier to capture without light. Any error in HSE06's gap passes into these energies. Stiff modes rule the phonons' mean energy, so the Huang–Rhys factor is a lower bound. The electron is taken from its band's edge, though by this method it first traps itself in this crystal, by 1.97 eV, which would lower the zero-phonon line by as much. In our tests in GaN, this method's emission peaks were 0.15 to 0.9 eV too low.", "At a charge of +3 and +1 at least one starting structure didn't settle, or rearranged the whole cell, and is left out. At a charge of −1 or above, the vacancy's holes can bond the anions around it in many ways. So further starting structures brought those anions together, or moved one towards the empty site. The most promising new structures, if any, were also relaxed in r²SCAN, and count where it finds them clearly lower. A still lower one isn't ruled out.", "By this method a hole also traps itself in the perfect crystal, by 1.08 eV, so no more than the rest of its depth binds it to the defect.", "These numbers aren't settled, and are only for information. Counted from the valence-band top, the runs put the level (0/−2) at 1.74 eV.", "O₂ is taken as no richer than at 1000 K and 1 bar, and all else is at 0 K. With the Fermi level less than 2.73 eV below the conduction-band bottom its energy is below zero, so it would form until it had pushed the Fermi level back.", "The size correction reaches 3.6 eV, so the energy at a charge of −3 is less sure. By this method, the last hole at a charge of +2 is bound hardly more deeply, if at all, than one that traps itself in the perfect crystal, which gains 1.08 eV with its self-interaction avoided. So it may belong or pass to the host, and that charge may not be stable. Only the nearest neighbours are listed, so longer bonds may be left out. HSE06 often makes so wide a gap too narrow, by a few tenths of an eV or, in the widest, by over 2 eV, so levels may lie further from one edge or both than is given, and one just inside the true gap may be missed. The edges' error also passes into the formation energies of charged states, and of those with a shallow or localised carrier."]}, "run_times": {"this_property": ["Our DFT code, r²SCAN single point (80 atoms, 12 k-points): 15 s on 16 vCPUs (AMD EPYC).", "Our DFT code, HSE06 single point with band energies (80 atoms, 9 k-points, bands at 1 k-point): 5.8 min on 32 vCPUs (AMD EPYC).", "Our DFT code, r²SCAN single point with band energies (80 atoms, 30 k-points, bands at 4 k-points): 22 s on 16 vCPUs (AMD EPYC).", "Our DFT code, r²SCAN DFPT Γ-point phonons, permittivity and Born charges with their ground state (80 atoms, 12 k-points, further k-points of its own for the field's response): 7.9 min on 16 vCPUs (AMD EPYC).", "pydefect, finite-size charge corrections, 69 runs: 2 to 9 s each on 4 vCPUs, summing to 3.3 min.", "Its runs, timed or not, include those on the perfect crystal, and any on an element, but not those behind its hull of competing phases."]}}